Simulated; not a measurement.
{"formula": "Nb5VMo4", "space_group": "P4/mmm", "property": "magnetic moments under pressure", "method": {"name": "r²SCAN, from cells of slightly less and more volume with the shape and atoms relaxed, at 0 K", "program": "dft", "known_error": "In our tests of r²SCAN on three strongly magnetic metals, the net moment's fall with pressure was within 12% of the measured one in two of them, but three times too small in YFe₂, and in 29 crystals whose d ln m/d ln V was 1 or more, another meta-GGA found no magnetic order in half, and typically differed by a factor of two in the rest."}, "notes": ["The remaining notes are on the crystal's structure and ground state.", "r²SCAN can give a metal moments that are too large, or that the real one lacks, and can choose the wrong order."], "values": {"log_moment_slope_with_log_volume": 7.71, "hydrostatic_bulk_modulus_GPa": 190}, "structure": {"cell": {"a": 3.217, "c": 16.012}, "sites": [["Nb", "1a", 0, 0, 0], ["Nb", "2g", 0, 0, 0.2006], ["Nb", "2g", 0, 0, 0.4], ["V", "1d", 0.5, 0.5, 0.5], ["Mo", "2h", 0.5, 0.5, 0.1005], ["Mo", "2h", 0.5, 0.5, 0.3021]], "relaxed_in": "r²SCAN", "starting_structure": "a calculated one from the Alexandria database"}, "ground_state": {"method": "r²SCAN", "program": "dft", "energy_above_hull_meV_per_atom": 26, "magnetic_order": "antiferromagnetic"}, "notes_on_the_results": {"notes": ["With 2% less and more volume (steps of 0.02 in ln V), and the shape and atoms relaxed, in the same magnetic order, the pressure changes by +3.90 and −3.70 GPa, which is a bulk modulus of 190 GPa. Each 1% of volume changes a by 0.33% and c by 0.35%.", "The integral of the spin density's size, which is 0.21 μB per atom, changes by −18.03% when squeezed and by +12.81% when stretched, so d ln m/d ln V is 7.71."]}, "run_times": {"this_property": ["r²SCAN relaxation in a fixed cell, 5 runs (20 atoms, 256 k-points, spin-polarised): from 37 s (1 step) to 78 s (4 steps) on 16 vCPUs (AMD EPYC), summing to 5.2 min."]}}